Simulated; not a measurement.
{"formula": "Sn4TeSe3", "space_group": "Pm", "property": "orbital make-up of the electronic states", "method": {"name": "r²SCAN+rVV10, with Löwdin's projections of the states", "program": "our DFT code", "known_error": "In our tests on 61 crystals, our DFT code and VASP agreed within 0.05 eV on a centre and 1 point on a share nine times in ten, but another choice of orbitals often changes a share by 10 to 60% of itself, and typically moves a centre by 0.1 eV, or by 0.3 for an early metal's d and 0.7 for a metal's p."}, "notes": ["Our DFT code projects the states on free atoms' orbitals, made orthogonal by Löwdin's method, and our own script averages over energy, so counts and shares are approximate.", "A shell's centre is the mean energy of the middle 80% of its filled states, over all its element's atoms, and its marks are the means around their 10% and 90% points. Its count includes its share of the bonds, so a formally empty shell has one too.", "Energies are from the valence-band top, and states are counted down to −17 eV. A shell may have gaps between its marks, so its centre is a mean and needn't be a level. Weight in a distant band can pull a mark far out, and the centre too.", "The shares of the highest filled and the lowest empty state are means over any states that are degenerate with them. Those within 0.3 eV can differ, since a flatter band nearby can outweigh that state.", "The rest of the states lies in shells that aren't named, such as most elements' outer s, or in no orbital, as between the atoms.", "These states are calculated without spin–orbit coupling, which would split Se 4p, Sn 5p and Te 5p.", "The remaining notes are on the crystal's structure and ground state.", "Without spin–orbit coupling, a narrow gap in r²SCAN+rVV10 of a compound of Sb, Te, Hg or Tl can be too wide as well as too narrow."], "structure": {"cell": {"a": 4.674, "b": 4.191, "c": 11.659, "beta": 90.09}, "sites": [["Sn", "1a", 0, 0, 0], ["Sn", "1a", 0.2414, 0, 0.518], ["Sn", "1b", 0.4394, 0.5, 0.271], ["Sn", "1b", 0.7477, 0.5, 0.7769], ["Te", "1a", 0.8777, 0, 0.2507], ["Se", "1a", 0.3613, 0, 0.7504], ["Se", "1b", 0.3802, 0.5, 0.0362], ["Se", "1b", 0.8557, 0.5, 0.5462]], "relaxed_in": "r²SCAN+rVV10", "starting_structure": "a calculated one from the Materials Project"}, "values": {"filled_shells": {"Sn 5s": {"electrons_per_atom": 1.8, "centre_eV": -6.11, "lower_mark_eV": -9.4, "upper_mark_eV": -1.1}, "Sn 5p": {"electrons_per_atom": 1.9, "centre_eV": null, "lower_mark_eV": null, "upper_mark_eV": -1.2}, "Te 5s": {"electrons_per_atom": 1.8, "centre_eV": -11.25, "lower_mark_eV": -11.9, "upper_mark_eV": -6.7}, "Te 5p": {"electrons_per_atom": 4.3, "centre_eV": -2.72, "lower_mark_eV": -6.4, "upper_mark_eV": -0.8}, "Se 4p": {"electrons_per_atom": 4.5, "centre_eV": -3.02, "lower_mark_eV": -6.4, "upper_mark_eV": -1.1}}, "shares_within_0.3_eV_of_the_valence_band_top_percent": {"Te 5p": 37, "Sn 5s": 23, "Sn 5p": 18, "Se 4p": 17, "the rest": 3}, "shares_within_0.3_eV_of_the_conduction_band_bottom_percent": {"Sn 5p": 64, "Se 4p": 11, "Sn 5s": 8, "Te 5p": 4, "Te 5s": 2, "the rest": 11}, "shares_of_the_highest_filled_state_percent": {"Te 5p": 36, "Sn 5s": 26, "Se 4p": 19, "Sn 5p": 15, "the rest": 3}, "shares_of_the_lowest_empty_state_percent": {"Sn 5p": 64, "Se 4p": 11, "Sn 5s": 5, "Te 5s": 4, "Te 5p": 3, "the rest": 13}}, "ground_state": {"method": "r²SCAN+rVV10", "program": "our DFT code", "energy_above_hull_meV_per_atom": 14, "magnetic_order": "none"}, "notes_on_the_results": {"notes": ["Part of Sn 5p lies far down, among the s bands, which pull its lower mark down to −11.6 eV, and can pull its centre too, which comes out at −3.84 eV, so neither is given as a value."]}, "run_times": {"this_property": ["Our DFT code, r²SCAN+rVV10 single point with density of states (8 atoms, 126 k-points, 780-point k-mesh for the density of states): 42 s on 16 vCPUs (AMD EPYC)."]}}